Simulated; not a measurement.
{"material": "SrZrO₃/Ca₀.₅Pb₀.₅HfO₃ on SrZrO₃(001)", "family": "junctions of perovskite oxides", "design": {"substrate": "SrZrO3", "face": "001", "first": "SrZrO3", "second": "Ca0.5Pb0.5HfO3"}, "junction": "SrZrO₃/Ca₀.₅Pb₀.₅HfO₃ on SrZrO₃(001)", "structure": "perovskite", "substrate": "SrZrO₃", "face": "(001)", "method": {"program": "dft", "version": "0.2.0 for most permittivities and relaxations of superlattices", "settings": "PAW at 520 eV. Each layer is relaxed in r²SCAN as a strained bulk crystal. Its band edges are those of a dielectric-dependent hybrid, which is PBE0 with its share of exact exchange set once to the inverse of the layer's electronic permittivity in r²SCAN. r²SCAN adds the shifts from a finer k-mesh and from spin–orbit coupling. The potentials at the atoms of an r²SCAN superlattice line up the two layers, whose middles are held while the interfaces relax, and the barriers are the mean of its two interfaces'."}, "check_against_measurements": {"summary": "The barrier for holes was compared with five measured junctions (Schafranek et al., 2011; Treske et al., 2015; Baniecki et al., 2017; Kim et al., 2019; Hoffmann et al., 2026), which are too few for a verdict. Two of the five are photoemission values that their authors think 0.3 and 0.4 eV too small, and two more junctions were left out since laboratories disagree. Its mean error was 0.58 eV in a value, more than the measured values' mean size of 0.34 eV, and 0.43 eV in a change between two junctions, which beats predicting no change (0.73 eV) only through one of the five. Two barriers calculated as 1.1 eV were measured as 0.16 and 0.30 eV, and one calculated as −0.54 eV as 0.15 eV. HSE06, which hadn't been chosen beforehand, did better on the same five, with 0.37 eV in a value and 0.16 eV in a change. The barrier for electrons did worse than predicting no change, with a mean error of 1.2 eV on six junctions, whose values were derived from valence offsets and gaps, or from tunnelling fits that their authors call underestimates (Kim et al., 2017 and 2019; Cho et al., 2021). Alloys and the gaps are unchecked.", "properties": {"barrier for holes": {"bar": "missed, with too few cases, an error in a change of 0.43 eV, against a bar of 0.35 and 0.73 for predicting no change, and an error in a value of 0.58 eV, against a bar of 0.17", "least_change_taken_as_resolved": "0.75 eV"}}, "failed": {"barrier for electrons": "an error in a change of 0.83 eV, against a bar of 0.13 and 0.27 for predicting no change"}}, "warnings": "An alloy is one small ordered cell, the interfaces are undoped, and the atoms don't vibrate. Whether a layer could be grown, or would relax its strain, separate or take another structure, is untested. Each bulk layer keeps a centre of inversion, so a ferroelectric is calculated unpolarised. The superlattice's free planes can polarise. In five junctions with a titanate, barring their moves in the plane changed the r²SCAN line-up by up to 0.05 eV. Relaxed in the DFT code's r²SCAN, eleven alloys' lattice constants lay from 0.1% below to 0.8% above the interpolated ones, so an alloy's strains can be out by that much. Two B cations in equal amounts are in rock-salt order, whose gap may be far from a random alloy's. The layers share an AO plane at one interface and a BO₂ plane at the other, and the barriers are the mean of the two. Those planes leave no charge even where the cations' valences differ, so any electron gas is left out.", "definitions": "The barrier for electrons is the second layer's conduction edge less the first's, and that for holes is the first's valence edge less the second's. Of the four methods, the last is the result, and the only one that the check against measurements speaks of. The substrate only sets the lattice in the plane. Strain is positive under tension, against a lattice that in an alloy is interpolated linearly between calculated ones.", "barriers_from_the_first_layer_into_the_second_eV": {"r²SCAN": {"electrons": 0.412, "holes": -0.927}, "HSE06": {"electrons": 0.313, "holes": -1.23}, "dielectric-dependent hybrid": {"electrons": 0.215, "holes": -1.375}, "that hybrid with spin–orbit coupling": {"electrons": -0.124, "holes": -1.38}}, "calculated_alignment": "straddling (type I)", "layers": [{"material": "SrZrO₃", "is_an_ordered_model_of_an_alloy": false, "strains_along_the_cell_vectors_in_the_plane_percent": [0.0, 0.0], "principal_strains_in_the_plane_percent": [0.0, 0.0], "strain_along_the_growth_percent": -0.1, "mean_bonds_A": {"Zr–O": 2.1}, "mean_B_O_B_angles_degrees": {"in the plane": 156.2, "across the plane": 155.5}, "electronic_permittivity_r2scan": 4.25, "share_of_exact_exchange": 0.236, "orbitals_of_the_edges_r2scan": {"valence": {"O 2p": 0.979, "Sr 5s": 0.009}, "conduction": {"O 2p": 0.024, "Zr 4d": 0.976}}, "gap_eV": {"r²SCAN": 4.283, "HSE06": 5.302, "dielectric-dependent hybrid": 5.932, "that hybrid with spin–orbit coupling": 5.925}, "structure_before_relaxing_A": {"symbols": ["O", "O", "O", "O", "O", "O", "O", "O", "O", "O", "O", "O", "Zr", "Zr", "Zr", "Zr", "Sr", "Sr", "Sr", "Sr"], "cell": [[5.812, 0.0, 0.0], [0.0, 5.812, 0.0], [0.0, 0.0, 8.22]], "positions": [[1.3077, 1.5983, -0.205485], [4.2137, 1.3077, 0.205485], [1.5983, 4.5043, -0.205485], [4.5043, 4.2137, 0.205485], [0.290621, 0.0, 2.055], [2.615379, 2.906, 2.055], [1.3077, 1.5983, 4.315485], [4.2137, 1.3077, 3.904515], [1.5983, 4.5043, 4.315485], [4.5043, 4.2137, 3.904515], [-0.290621, 0.0, 6.165], [3.196621, 2.906, 6.165], [0.0, 0.0, 0.0], [2.906, 2.906, 0.0], [0.0, 0.0, 4.11], [2.906, 2.906, 4.11], [2.906, 0.0, 2.055], [0.0, 2.906, 2.055], [2.906, 0.0, 6.165], [0.0, 2.906, 6.165]]}, "structure_after_relaxing_A": {"symbols": ["O", "O", "O", "O", "O", "O", "O", "O", "O", "O", "O", "O", "Zr", "Zr", "Zr", "Zr", "Sr", "Sr", "Sr", "Sr"], "cell": [[5.812, 0.0, 0.0], [0.0, 5.812, 0.0], [0.0, 0.0, 8.211578]], "positions": [[1.249176, 1.657868, 7.889033], [4.155176, 1.248132, 0.322545], [1.656824, 4.563868, 7.889033], [4.562824, 4.154132, 0.322545], [0.433001, 0.10454, 2.052894], [2.472999, 3.01054, 2.052894], [1.249176, 1.657868, 4.428333], [4.155176, 1.248132, 3.783244], [1.656824, 4.563868, 4.428333], [4.562824, 4.154132, 3.783244], [5.378999, -0.10454, 6.158683], [3.339001, 2.80146, 6.158683], [0.0, 0.0, 0.0], [2.906, 2.906, 0.0], [0.0, 0.0, 4.105789], [2.906, 2.906, 4.105789], [2.941757, -0.168638, 2.052894], [-0.035757, 2.737362, 2.052894], [2.870243, 0.168638, 6.158683], [0.035757, 3.074638, 6.158683]]}}, {"material": "Ca₀.₅Pb₀.₅HfO₃", "is_an_ordered_model_of_an_alloy": true, "strains_along_the_cell_vectors_in_the_plane_percent": [1.48, 1.48], "principal_strains_in_the_plane_percent": [1.48, 1.48], "strain_along_the_growth_percent": -0.91, "mean_bonds_A": {"Hf–O": 2.097}, "mean_B_O_B_angles_degrees": {"in the plane": 154.4, "across the plane": 150.3}, "electronic_permittivity_r2scan": 4.84, "share_of_exact_exchange": 0.207, "orbitals_of_the_edges_r2scan": {"valence": {"O 2p": 0.758, "Pb 6s": 0.231, "Pb 6p": 0.007}, "conduction": {"O 2s": 0.11, "O 2p": 0.12, "Hf 5s": 0.006, "Hf 6s": 0.019, "Hf 5d": 0.141, "Ca 4s": 0.103, "Pb 6p": 0.497}}, "gap_eV": {"r²SCAN": 3.768, "HSE06": 4.385, "dielectric-dependent hybrid": 4.771, "that hybrid with spin–orbit coupling": 4.421}, "structure_before_relaxing_A": {"symbols": ["O", "O", "O", "O", "O", "O", "O", "O", "O", "O", "O", "O", "Hf", "Hf", "Hf", "Hf", "Ca", "Pb", "Ca", "Pb"], "cell": [[5.812, 0.0, 0.0], [0.0, 5.812, 0.0], [0.0, 0.0, 8.028714]], "positions": [[1.3077, 1.5983, -0.200698], [4.2137, 1.3077, 0.200698], [1.5983, 4.5043, -0.200698], [4.5043, 4.2137, 0.200698], [0.290629, 0.0, 2.007178], [2.615371, 2.906, 2.007178], [1.3077, 1.5983, 4.215055], [4.2137, 1.3077, 3.813659], [1.5983, 4.5043, 4.215055], [4.5043, 4.2137, 3.813659], [-0.290629, 0.0, 6.021535], [3.196629, 2.906, 6.021535], [0.0, 0.0, 0.0], [2.906, 2.906, 0.0], [0.0, 0.0, 4.014357], [2.906, 2.906, 4.014357], [2.906, 0.0, 2.007178], [0.0, 2.906, 2.007178], [2.906, 0.0, 6.021535], [0.0, 2.906, 6.021535]]}, "structure_after_relaxing_A": {"symbols": ["O", "O", "O", "O", "O", "O", "O", "O", "O", "O", "O", "O", "Hf", "Hf", "Hf", "Hf", "Ca", "Pb", "Ca", "Pb"], "cell": [[5.812, 0.0, 0.0], [0.0, 5.812, 0.0], [0.0, 0.0, 8.026053]], "positions": [[1.292366, 1.612947, 7.677038], [4.131898, 1.229608, 0.407932], [1.680102, 4.582392, 7.618121], [4.519634, 4.199053, 0.349015], [0.565018, 0.00656, 2.006513], [2.464308, 3.139091, 2.006513], [1.292366, 1.612947, 4.362042], [4.131898, 1.229608, 3.605094], [1.680102, 4.582392, 4.420959], [4.519634, 4.199053, 3.664011], [5.246982, -0.00656, 6.01954], [3.347692, 2.672909, 6.01954], [0.0, -0.0, -0.0], [2.906, 2.906, -0.0], [0.0, -0.0, 4.013027], [2.906, 2.906, 4.013027], [2.957156, -0.219698, 2.006513], [-0.091242, 2.7989, 2.006513], [2.854844, 0.219698, 6.01954], [0.091242, 3.0131, 6.01954]]}}], "superlattice": {"thicknesses_A": {"Ca₀.₅Pb₀.₅HfO₃": 22.1, "SrZrO₃": 26.7}, "atoms_held": [1, 3, 6, 8, 11, 14, 17, 20, 23, 26, 29, 31, 34, 36, 39, 42, 45, 48, 51, 53, 56, 59, 63, 66, 70, 73, 76, 79, 82, 85, 89, 92, 95, 98, 102, 105, 108, 111, 115, 118], "structure_before_relaxing_A": {"symbols": ["O", "O", "O", "O", "O", "O", "O", "O", "O", "O", "O", "O", "O", "O", "O", "O", "O", "O", "O", "O", "O", "O", "O", "O", "O", "O", "O", "O", "O", "O", "O", "O", "O", "Hf", "Hf", "Hf", "Hf", "Hf", "Hf", "Hf", "Hf", "Hf", "Hf", "Hf", "Ca", "Ca", "Ca", "Pb", "Pb", "Pb", "Ca", "Ca", "Pb", "Pb", "Pb", "O", "O", "O", "O", "O", "O", "O", "O", "O", "O", "O", "O", "O", "O", "O", "O", "O", "O", "O", "O", "O", "O", "O", "O", "O", "O", "O", "O", "O", "O", "O", "O", "O", "O", "O", "O", "O", "O", "O", "Zr", "Zr", "Zr", "Zr", "Zr", "Zr", "Zr", "Zr", "Zr", "Zr", "Zr", "Zr", "Zr", "Sr", "Sr", "Sr", "Sr", "Sr", "Sr", "Sr", "Sr", "Sr", "Sr", "Sr", "Sr", "Sr"], "cell": [[5.812, 0.0, 0.0], [0.0, 5.812, 0.0], [0.0, 0.0, 48.759274]], "positions": [[1.292366, 1.612947, 48.410259], [1.292366, 1.612947, 7.677038], [1.292366, 1.612947, 15.703091], [4.131898, 1.229608, 8.433985], [4.131898, 1.229608, 16.460038], [1.680102, 4.582392, 48.351342], [1.680102, 4.582392, 7.618121], [1.680102, 4.582392, 15.644174], [4.519634, 4.199053, 8.375068], [4.519634, 4.199053, 16.401121], [0.565018, 0.00656, 2.006513], [0.565018, 0.00656, 10.032566], [0.565018, 0.00656, 18.058619], [2.464308, 3.139091, 2.006513], [2.464308, 3.139091, 10.032566], [2.464308, 3.139091, 18.058619], [1.292366, 1.612947, 4.362042], [1.292366, 1.612947, 12.388095], [1.292366, 1.612947, 20.414148], [4.131898, 1.229608, 3.605094], [4.131898, 1.229608, 11.631147], [4.131898, 1.229608, 19.6572], [1.680102, 4.582392, 4.420959], [1.680102, 4.582392, 12.447012], [1.680102, 4.582392, 20.473065], [4.519634, 4.199053, 3.664011], [4.519634, 4.199053, 11.690064], [4.519634, 4.199053, 19.716117], [5.246982, 5.80544, 6.01954], [5.246982, 5.80544, 14.045593], [3.347692, 2.672909, 6.01954], [3.347692, 2.672909, 14.045593], [3.347692, 2.672909, 22.071646], [0.0, 0.0, -0.0], [0.0, 0.0, 8.026053], [0.0, 0.0, 16.052106], [2.906, 2.906, 8.026053], [2.906, 2.906, 16.052106], [0.0, 0.0, 4.013027], [0.0, 0.0, 12.03908], [0.0, 0.0, 20.065133], [2.906, 2.906, 4.013027], [2.906, 2.906, 12.03908], [2.906, 2.906, 20.065133], [2.957156, 5.592302, 2.006513], [2.957156, 5.592302, 10.032566], [2.957156, 5.592302, 18.058619], [5.720758, 2.7989, 2.006513], [5.720758, 2.7989, 10.032566], [5.720758, 2.7989, 18.058619], [2.854844, 0.219698, 6.01954], [2.854844, 0.219698, 14.045593], [0.091242, 3.0131, 6.01954], [0.091242, 3.0131, 14.045593], [0.091242, 3.0131, 22.071646], [1.249176, 1.657868, 23.801996], [1.249176, 1.657868, 32.013574], [1.249176, 1.657868, 40.225152], [4.155176, 1.248132, 24.447086], [4.155176, 1.248132, 32.658664], [4.155176, 1.248132, 40.870242], [4.155176, 1.248132, 0.322545], [1.656824, 4.563868, 23.801996], [1.656824, 4.563868, 32.013574], [1.656824, 4.563868, 40.225152], [4.562824, 4.154132, 24.447086], [4.562824, 4.154132, 32.658664], [4.562824, 4.154132, 40.870242], [4.562824, 4.154132, 0.322545], [0.433001, 0.10454, 26.177435], [0.433001, 0.10454, 34.389013], [0.433001, 0.10454, 42.600591], [2.472999, 3.01054, 26.177435], [2.472999, 3.01054, 34.389013], [2.472999, 3.01054, 42.600591], [1.249176, 1.657868, 28.552874], [1.249176, 1.657868, 36.764452], [1.249176, 1.657868, 44.97603], [4.155176, 1.248132, 27.907785], [4.155176, 1.248132, 36.119363], [4.155176, 1.248132, 44.330941], [1.656824, 4.563868, 28.552874], [1.656824, 4.563868, 36.764452], [1.656824, 4.563868, 44.97603], [4.562824, 4.154132, 27.907785], [4.562824, 4.154132, 36.119363], [4.562824, 4.154132, 44.330941], [5.378999, 5.70746, 22.071646], [5.378999, 5.70746, 30.283224], [5.378999, 5.70746, 38.494802], [5.378999, 5.70746, 46.70638], [3.339001, 2.80146, 30.283224], [3.339001, 2.80146, 38.494802], [3.339001, 2.80146, 46.70638], [0.0, 0.0, 24.124541], [0.0, 0.0, 32.336119], [0.0, 0.0, 40.547697], [2.906, 2.906, 24.124541], [2.906, 2.906, 32.336119], [2.906, 2.906, 40.547697], [2.906, 2.906, 0.0], [0.0, 0.0, 28.23033], [0.0, 0.0, 36.441908], [0.0, 0.0, 44.653486], [2.906, 2.906, 28.23033], [2.906, 2.906, 36.441908], [2.906, 2.906, 44.653486], [2.941757, 5.643362, 26.177435], [2.941757, 5.643362, 34.389013], [2.941757, 5.643362, 42.600591], [5.776243, 2.737362, 26.177435], [5.776243, 2.737362, 34.389013], [5.776243, 2.737362, 42.600591], [2.870243, 0.168638, 22.071646], [2.870243, 0.168638, 30.283224], [2.870243, 0.168638, 38.494802], [2.870243, 0.168638, 46.70638], [0.035757, 3.074638, 30.283224], [0.035757, 3.074638, 38.494802], [0.035757, 3.074638, 46.70638]]}, "structure_after_relaxing_A": {"symbols": ["O", "O", "O", "O", "O", "O", "O", "O", "O", "O", "O", "O", "O", "O", "O", "O", "O", "O", "O", "O", "O", "O", "O", "O", "O", "O", "O", "O", "O", "O", "O", "O", "O", "Hf", "Hf", "Hf", "Hf", "Hf", "Hf", "Hf", "Hf", "Hf", "Hf", "Hf", "Ca", "Ca", "Ca", "Pb", "Pb", "Pb", "Ca", "Ca", "Pb", "Pb", "Pb", "O", "O", "O", "O", "O", "O", "O", "O", "O", "O", "O", "O", "O", "O", "O", "O", "O", "O", "O", "O", "O", "O", "O", "O", "O", "O", "O", "O", "O", "O", "O", "O", "O", "O", "O", "O", "O", "O", "O", "Zr", "Zr", "Zr", "Zr", "Zr", "Zr", "Zr", "Zr", "Zr", "Zr", "Zr", "Zr", "Zr", "Sr", "Sr", "Sr", "Sr", "Sr", "Sr", "Sr", "Sr", "Sr", "Sr", "Sr", "Sr", "Sr"], "cell": [[5.812, 0.0, 0.0], [0.0, 5.812, 0.0], [0.0, 0.0, 48.759274]], "positions": [[1.23363, 1.627007, 48.383646], [1.292366, 1.612947, 7.677038], [1.285114, 1.623203, 15.696865], [4.131898, 1.229608, 8.433985], [4.135237, 1.233292, 16.460379], [1.598776, 4.521184, 48.373428], [1.680102, 4.582392, 7.618121], [1.686073, 4.592562, 15.64713], [4.519634, 4.199053, 8.375068], [4.519257, 4.203676, 16.402137], [0.557596, -0.024835, 2.005221], [0.565018, 0.00656, 10.032566], [0.565341, 0.059874, 18.046374], [2.467505, 3.143803, 2.011405], [2.464308, 3.139091, 10.032566], [2.455714, 3.122676, 18.044376], [1.294585, 1.609845, 4.360514], [1.292366, 1.612947, 12.388095], [1.280214, 1.614073, 20.385637], [4.121758, 1.217413, 3.608782], [4.131898, 1.229608, 11.631147], [4.133311, 1.250678, 19.673531], [1.680049, 4.579823, 4.420577], [1.680102, 4.582392, 12.447012], [1.615958, 4.536393, 20.38876], [4.524105, 4.195081, 3.656324], [4.519634, 4.199053, 11.690064], [4.452542, 4.254173, 19.722628], [5.246419, 5.79376, 6.018561], [5.246982, 5.80544, 14.045593], [3.350529, 2.675475, 6.020403], [3.347692, 2.672909, 14.045593], [3.294068, 2.785707, 22.088354], [-0.001109, 0.014304, -0.000793], [0.0, 0.0, 8.026053], [-0.000113, -0.004455, 16.043751], [2.906, 2.906, 8.026053], [2.9094, 2.907603, 16.049115], [-0.002936, 0.012167, 4.012134], [0.0, 0.0, 12.03908], [0.004838, -0.036206, 20.043095], [2.911425, 2.900151, 4.014892], [2.906, 2.906, 12.03908], [2.888922, 2.899303, 20.051726], [2.952893, 5.577346, 2.020429], [2.957156, 5.592302, 10.032566], [2.95868, 5.585862, 18.049611], [5.735331, 2.863974, 1.97476], [5.720758, 2.7989, 10.032566], [5.725918, 2.755039, 18.068829], [2.853978, 0.217428, 6.016955], [2.854844, 0.219698, 14.045593], [0.097068, 3.027818, 6.015757], [0.091242, 3.0131, 14.045593], [0.064159, 2.822309, 22.114602], [1.259276, 1.659327, 23.86], [1.249176, 1.657868, 32.013574], [1.247518, 1.658324, 40.227548], [4.177417, 1.270817, 24.486047], [4.155176, 1.248132, 32.658664], [4.152833, 1.246618, 40.86976], [4.083061, 1.169747, 0.353147], [1.698242, 4.600976, 23.870737], [1.656824, 4.563868, 32.013574], [1.656745, 4.564259, 40.226256], [4.542391, 4.18474, 24.505616], [4.562824, 4.154132, 32.658664], [4.562519, 4.152572, 40.870061], [4.529068, 4.168285, 0.28936], [0.433327, 0.113852, 26.190791], [0.433001, 0.10454, 34.389013], [0.428534, 0.100978, 42.602879], [2.469282, 2.999175, 26.196603], [2.472999, 3.01054, 34.389013], [2.47373, 3.010861, 42.600341], [1.251048, 1.654083, 28.564858], [1.249176, 1.657868, 36.764452], [1.248079, 1.655654, 44.969478], [4.158002, 1.246075, 27.924396], [4.155176, 1.248132, 36.119363], [4.153564, 1.247724, 44.323099], [1.659038, 4.5621, 28.562873], [1.656824, 4.563868, 36.764452], [1.648428, 4.556037, 44.975015], [4.565711, 4.149268, 27.917729], [4.562824, 4.154132, 36.119363], [4.558899, 4.153908, 44.340533], [5.394291, 5.913508, 22.086101], [5.376771, 5.703899, 30.289034], [5.378999, 5.70746, 38.494802], [5.371696, 5.719677, 46.715526], [3.342523, 2.80009, 30.290334], [3.339001, 2.80146, 38.494802], [3.346039, 2.786629, 46.7057], [0.001483, -0.044611, 24.144873], [0.0, 0.0, 32.336119], [-0.001339, -0.000155, 40.549327], [2.922434, 2.902453, 24.157996], [2.906, 2.906, 32.336119], [2.905744, 2.905612, 40.546305], [2.871426, 2.885111, -0.02168], [0.000305, -0.005424, 28.240449], [0.0, 0.0, 36.441908], [-0.00464, 0.003719, 44.659417], [2.907492, 2.904115, 28.242747], [2.906, 2.906, 36.441908], [2.903546, 2.900519, 44.649776], [2.937853, 5.647253, 26.193472], [2.941757, 5.643362, 34.389013], [2.937566, 5.641968, 42.599644], [5.779836, 2.713134, 26.198956], [5.776243, 2.737362, 34.389013], [5.775637, 2.739096, 42.601427], [2.878545, 0.128243, 22.079838], [2.871652, 0.168898, 30.28907], [2.870243, 0.168638, 38.494802], [2.866002, 0.147888, 46.709964], [0.03499, 3.072711, 30.289079], [0.035757, 3.074638, 38.494802], [0.032065, 3.09271, 46.684197]]}}, "run_times": ["r²SCAN relaxation of a strained layer in the DFT code, 4 runs (20 atoms): 40 to 67 s each on 16 vCPUs (AMD EPYC).", "r²SCAN bands and permittivity of a strained layer in the DFT code, 2 runs (20 atoms): 98 to 208 s each on 16 vCPUs (Intel Xeon).", "r²SCAN, HSE06, dielectric-dependent hybrid and spin–orbit levels of a strained layer in the DFT code, 2 runs (20 atoms): 235 to 281 s each on 16 vCPUs (Intel Xeon).", "r²SCAN relaxation of the superlattice (120 atoms): 447 s on 16 vCPUs (Intel Xeon)."]}